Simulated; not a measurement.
{"formula": "CuMn5S8", "space_group": "F-43m", "property": "magnetocrystalline anisotropy and orbital moments", "method": {"name": "r²SCAN with spin–orbit coupling, by second variation with a local stand-in for r²SCAN's exchange–correlation kernel in the spins' response", "program": "dft", "known_error": "We haven't tested its orbital moments against measurements."}, "notes": ["Orbital moments are means over a site's atoms, within atomic spheres, in second variation, and positive where parallel to the atom's spin.", "The finest k-mesh has 216 points, with 142 empty bands and a smearing of 0.1 eV.", "The remaining notes are on the crystal's structure and ground state.", "Without a U, r²SCAN can turn an insulating sulfide or selenide with moments into a metal, as r²SCAN did GaV₄S₈ in our tests, though most such metals had no gap in HSE06 either.", "r²SCAN can give a metal moments that are too large, or that the real one lacks, and can choose the wrong order.", "r²SCAN's large moments on Mn made several metals' volumes over 5% too large in our tests."], "caution": "The crystal's structure or ground state is in some doubt; see the notes after the results.", "structure": {"cell": {"a": 10.024}, "sites": [["Cu", "4a", 0, 0, 0], ["Mn", "4c", 0.25, 0.25, 0.25], ["Mn", "16e", 0.6257, 0.6257, 0.6257], ["S", "16e", 0.3845, 0.3845, 0.3845], ["S", "16e", 0.8681, 0.8681, 0.8681]], "relaxed_in": "r²SCAN", "starting_structure": "a calculated one from the Open Quantum Materials Database"}, "values": {"anisotropy_constant_MJ_per_m3": null, "spin_magnetisation_T": 0.46, "orbital_moments_μB": {"spins along a": {"Cu": 0.02, "Mn1": 0.003}}}, "ground_state": {"method": "r²SCAN", "program": "dft", "energy_above_hull_meV_per_atom": 19, "magnetic_order": "ferrimagnetic"}, "notes_on_the_results": {"notes": ["In the calculated order, spins are parallel out to 3.56 Å, and opposed in all of the Mn1–Mn2 pairs at 4.16 Å. An element's sites are numbered as they come in the structure. The real crystal's pattern can be another.", "Spin–orbit coupling is added to the collinear state by second variation. In r²SCAN the spin moments within atomic spheres are Cu −0.19, Mn1 −3.94, Mn2 3.63, S1 −0.05, S2 −0.14 μB.", "The crystal and its order are cubic, so to second order in the coupling no direction is favoured. The fourth-order constant that is left isn't calculated. In a metal it is usually some hundredths of a MJ/m³, but can be much more where an atom has a large orbital moment.", "The remaining notes are on the crystal's structure and ground state.", "Against the structure on which the magnetic orders were first compared, the lowest one's relaxation shifts atoms by up to 0.04 Å.", "The Mn ions lie on a symmetry axis and, by a rough count from the net moment, may have their d level partly filled, and no run started from a Jahn–Teller distortion that alternates from ion to ion. So r²SCAN could have missed a gap that needs such a distortion, or an order of the orbitals or charges."]}, "run_times": {"this_property": ["r²SCAN single point with force-theorem magnetic anisotropy (14 atoms, 6×6×6 k-mesh, spin-polarised): 48 s on 16 vCPUs (AMD EPYC)."]}}